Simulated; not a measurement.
{"formula": "Pb4O2SCl2", "space_group": "C2/m", "property": "orbital make-up of the electronic states", "method": {"name": "r²SCAN+rVV10, with Löwdin's projections of the states", "program": "our DFT code", "known_error": "In our tests on 61 crystals, our DFT code and VASP agreed within 0.05 eV on a centre and 1 point on a share nine times in ten, but another choice of orbitals often changes a share by 10 to 60% of itself, and typically moves a centre by 0.1 eV, or by 0.3 for an early metal's d and 0.7 for a metal's p."}, "notes": ["Our DFT code projects the states on free atoms' orbitals, made orthogonal by Löwdin's method, and our own script averages over energy, so counts and shares are approximate.", "A shell's centre is the mean energy of the middle 80% of its filled states, over all its element's atoms, and its marks are the means around their 10% and 90% points. Its count includes its share of the bonds, so a formally empty shell has one too.", "What a shell has below the lowest energy that is counted, as in the 2s bands of N, O and F, is left out, so its count can be short.", "Energies are from the valence-band top, and states are counted down to −12 eV, or −17 for Pb 6s. A shell may have gaps between its marks, so its centre is a mean and needn't be a level. Weight in a distant band can pull a mark far out, and the centre too.", "The shares of the highest filled and the lowest empty state are means over any states that are degenerate with them. Those within 0.3 eV can differ, since a flatter band nearby can outweigh that state.", "The rest of the states lies in shells that aren't named, such as most elements' outer s, or in no orbital, as between the atoms.", "These states are calculated without spin–orbit coupling, which would split Pb 6p.", "The remaining notes are on the crystal's structure and ground state.", "Without spin–orbit coupling, the gap in r²SCAN+rVV10 of a compound of Pb, Bi or Po can be far wider than the real one, as it is in PbTe and Bi₂Te₃.", "With spin–orbit coupling a gap in r²SCAN+rVV10 is usually too narrow, so it needn't be nearer the real one than the gap without."], "structure": {"cell": {"a": 15.657, "b": 3.953, "c": 7.383, "beta": 109.19}, "sites": [["Pb", "4i", 0.213, 0, 0.1721], ["Pb", "4i", 0.4628, 0, 0.2383], ["O", "4i", 0.3226, 0, 0.0239], ["S", "2a", 0, 0, 0], ["Cl", "4i", 0.1309, 0, 0.5739]], "relaxed_in": "r²SCAN+rVV10", "starting_structure": "a calculated one from the Alexandria database"}, "values": {"filled_shells": {"Pb 6s": {"electrons_per_atom": 1.8, "centre_eV": -6.51, "lower_mark_eV": -8.3, "upper_mark_eV": -1.2}, "Pb 6p": {"electrons_per_atom": 1.1, "centre_eV": -3.09, "lower_mark_eV": -4.7, "upper_mark_eV": -1.2}, "O 2p": {"electrons_per_atom": 4.9, "centre_eV": -2.81, "lower_mark_eV": -6.3, "upper_mark_eV": -1.2}, "S 3p": {"electrons_per_atom": 4.7, "centre_eV": -2.13, "lower_mark_eV": -5.6, "upper_mark_eV": -0.7}, "Cl 3p": {"electrons_per_atom": 5.5, "centre_eV": -2.89, "lower_mark_eV": -4.3, "upper_mark_eV": -1.6}}, "shares_within_0.3_eV_of_the_valence_band_top_percent": {"S 3p": 41, "Pb 6s": 23, "O 2p": 16, "Cl 3p": 10, "Pb 6p": 9, "the rest": 2}, "shares_within_0.3_eV_of_the_conduction_band_bottom_percent": {"Pb 6p": 72, "Cl 3p": 4, "O 2p": 2, "Pb 6s": 2, "S 3p": 2, "the rest": 19}, "shares_of_the_highest_filled_state_percent": {"S 3p": 45, "Pb 6s": 25, "O 2p": 12, "Cl 3p": 10, "Pb 6p": 8, "the rest": 1}, "shares_of_the_lowest_empty_state_percent": {"Pb 6p": 75, "Cl 3p": 2, "O 2p": 1, "Pb 6s": 1, "the rest": 21}}, "ground_state": {"method": "r²SCAN+rVV10", "program": "our DFT code", "energy_above_hull_meV_per_atom": 7, "magnetic_order": "none"}, "run_times": {"this_property": ["Our DFT code, r²SCAN+rVV10 single point with density of states (9 atoms, 196 k-points, 1,800-point k-mesh for the density of states): 41 s on 16 vCPUs (Intel Xeon)."]}}